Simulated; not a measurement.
{"formula": "Dy", "space_group": "P6_3/mmc", "property": "optical response and colour of a metal", "method": {"name": "r²SCAN", "program": "our DFT code", "known_error": "In our tests on 21 metals, its reflectance near 633 nm missed the measured one by 4 percentage points in the median, but by 19 to 28 in copper, TiN and AuAl₂, and in an earlier test by 38 in VN."}, "notes": ["The spectrum is that of independent particles, without local fields or spin–orbit coupling. The free electrons' damping isn't calculated, but taken as 0.1 eV. The transitions between bands are smeared by 0.1 eV, and their lifetimes, which would smooth peaks and dips, are left out.", "A reflectance is a flat surface's at normal incidence, and the colour is that of its mirror reflection in daylight. They and ε are means over polarisations. The film is free-standing and has that mean ε, and the sunlight is AM1.5G. The sphere is far smaller than the wavelength, and a value for a range is a mean over photon energy.", "These are the figures of the magnetic order that is given, and can change much with that order. The plasma energy and colour can be far off if the moments are false. The 4f electrons of Dy are held in the core, so every transition from or to them is missing.", "The lowest plasmon is taken as the first energy at which ε₁ rises through zero with an ε₂ under 2, or under 5 if that zero is sharp. The strongest peak of energy loss can lie far higher.", "The remaining notes are on the crystal's structure and ground state.", "Dy is calculated as trivalent, with its 4f electrons held in the core, so their moment and levels are left out. Its PAW file is pslibrary's, regenerated with an added f projector that was set by agreement with VASP."], "caution": "The crystal's structure or ground state is in some doubt; see the notes after the results.", "structure": {"cell": {"a": 3.601, "c": 5.751}, "sites": [["Dy", "2c", "1/3", "2/3", 0.25]], "relaxed_in": "r²SCAN", "starting_structure": "a measured one from the Crystallography Open Database"}, "values": {"unscreened_plasma_energy_of_free_electrons_eV": 3.31, "least_unscreened_plasma_energy_over_polarisations_eV": 3.1, "polarisation_of_plasmon_and_onset": "along c", "lowest_plasmon_eV": 7.5, "interband_onset_eV": null, "reflectance_percent": {"450 nm": 56, "550 nm": 55, "633 nm": 54, "650 nm": 54}, "permittivity_at_633_nm": {"ε1": 0.48, "ε2": 20}, "interband_ε2": {"0.5 eV": 28, "0.75 eV": 25, "1 eV": 27, "1.25 eV": 25, "1.5 eV": 24, "2 eV": 20, "3 eV": 12, "5 eV": 3.5}, "colour_CIELAB": {"L*": 79, "a*": 1, "b*": -1, "C*": 1}, "sunlight_absorbed_by_an_opaque_piece_percent": 44, "daylight_through_a_10_nm_film_percent": 24, "width_of_hyperbolic_range_eV": 0.0, "absorption_of_a_small_sphere_in_water_um2_per_um3": {"400 to 700 nm": 16, "700 to 1350 nm": 5.4}, "mean_interband_ε2_from_800_to_2500_nm": 25}, "ground_state": {"method": "r²SCAN", "program": "our DFT code", "energy_above_hull_meV_per_atom": 0, "magnetic_order_without_4f_moments": "ferromagnetic", "kind_of_order_is_decided_in_this_method": false}, "notes_on_the_results": {"notes": ["The free electrons' plasma energy is 3.31 eV (3.1 across c and 3.7 along c). The plasmon is given for light polarised along c, where the crystal conducts best. That polarisation's ε₁ first rises through zero at 0.68 eV, but with an ε₂ of 23 that is too damped to count as a plasmon. The lowest zero that is sharp, or has little loss, is the plasmon at 7.50 eV. By axis, the lowest plasmons are: none under 8 eV (a zero at 0.68 eV is too damped) across c and 7.50 eV (a zero at 0.68 eV is too damped) along c.", "For light polarised along c, the ε₂ of the transitions between bands is already over 1 at 0.3 eV, the lowest energy that is looked at, so no onset is given. A clear window, in which it stays under 1 just above the plasmon, is looked for only where the plasmon lies under 5 eV.", "At 633 nm, by axis, ε is 3.2 + 20i across c and −5.0 + 19i along c. Depending on the polarisation, it reflects 52% across c and 58% along c, a contrast of 7 points by the unrounded values.", "The absorption of a small sphere of it in water has no strong, clear peak between 0.5 and 5 eV, but rises to 115 μm² per μm³ by 5 eV. The sphere's plasmon needs ε₁ near −3.5 and a small ε₂.", "From 1.62 eV to 2.13 eV, ε₁ is negative for one polarisation and positive for another, and that is the widest of several such stretches. But to count as hyperbolic it has to be larger in size than ε₂ in both, and no such range is 0.05 eV wide. Within that stretch it comes nearest at 1.84 eV, where ε is 3.7 + 19i across c and −6.3 + 22i along c.", "The remaining notes are on the crystal's structure and ground state.", "The magnetic order is undecided, since the lowest states are too close to rank with confidence. DFT often gives a metal weak moments, outside its 4f shells, that the real one lacks, so this one's may not be real."]}, "run_times": {"this_property": ["Our DFT code, r²SCAN single point with independent-particle optics (2 atoms, 3,888 k-points, 29 empty bands, spin-polarised): 3.8 min on 4 vCPUs (AMD EPYC)."]}}